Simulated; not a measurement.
{"formula": "MgTe", "space_group": "P6_3/mmc", "property": "band gap", "method": {"name": "HSE06, without phonons or spin–orbit coupling, but for the values that name the coupling", "program": "dft", "known_error": "In our tests on 150 semiconductors to which it gave 1 to 4 eV, HSE06 missed the measured gap by 0.3 eV on average, and was up to about 1 eV too narrow in ionic ones."}, "notes": ["The change that spin–orbit coupling makes to the gap is from HSE06 made self-consistent with it.", "In our tests on 16 gaps under 4 eV, HSE06 with the coupling was 0.2 eV narrower than measured on average, and it can be 1 eV narrower in an ionic crystal."], "caution": "The crystal's structure or ground state is in some doubt; see the notes after the results.", "values": {"band_gap_eV": 1.5, "gap_type": "indirect", "valence_top_at": "Γ", "conduction_bottom_at": "K", "least_direct_gap_eV": 2.81, "least_direct_gap_at": "Γ", "band_gap_with_spin_orbit_eV": 1.24, "least_direct_gap_with_spin_orbit_eV": 2.55}, "measured": ["Measured on MgTe (phase not stated): band gap 3.6 eV.", "Measured on MgTe (F-43m): band gap 3.5 eV (quoted in the Experimental column of Table 1).", "Measured on MgTe (phase not stated): band gap 3.5 eV (approximate).", "Measured on MgTe (F-43m): band gap 3.6 eV."], "structure": {"cell": {"a": 4.192, "c": 6.837}, "sites": [["Mg", "2a", 0, 0, 0], ["Te", "2c", "1/3", "2/3", 0.25]], "relaxed_in": "r²SCAN+rVV10", "starting_structure": "a calculated one from the Open Quantum Materials Database"}, "ground_state": {"method": "r²SCAN+rVV10", "program": "dft", "energy_above_hull_meV_per_atom": 23, "band_gap_eV": 1.38, "band_gap_with_spin_orbit_eV": 1.13, "magnetic_order": "none"}, "notes_on_the_results": {"notes": ["The remaining notes are on the crystal's structure and ground state.", "The crystal lies 23 meV per atom above another structure of this formula, a measured one (COD 1538744) in space group P6_3mc."]}, "run_times": {"this_property": ["HSE06 single point with band energies, 2 runs (4 atoms): 7 s (48 k-points, bands at 1 k-point) and 17 s (196 k-points, bands at 2 k-points) on 16 vCPUs.", "HSE06+SOC single point with band energies (4 atoms, 48 k-points, bands at 1 k-point): 41 s on 16 vCPUs (Intel Xeon).", "Together these used 17 vCPU-minutes."]}}